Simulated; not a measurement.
{"formula": "VB2", "space_group": "P6/mmm", "property": "phonon spectrum", "method": {"name": "harmonic phonons by finite displacements in r²SCAN", "program": "The DFT code for the forces and phonopy 4.13 for the interpolation, with our own scripts for the force constants and sums", "known_error": "In our tests on crystals that r²SCAN makes metals without moments, the entropy at 298 K was typically 2% from the measured one and at worst 13% too low (13 crystals), the highest optical frequency at Γ, without any longitudinal shift, typically 4% and at worst 14% (14), and the zone's boundary wasn't tested."}, "notes": ["The force constants are from frozen waves at 12 distinct wavevectors, on a superlattice that is at least 11 Å across.", "The electrons are smeared by 0.15 eV, which weakens any anomaly that comes from the Fermi surface.", "The sums over the modes are given whether or not the crystal survives to each temperature, and leave out anharmonicity, thermal expansion and the electrons' part.", "The k-points can move a metal's low modes far: in our tests a denser mesh raised one by half in one metal, and made a large imaginary one real in another.", "An instability that the Fermi surface causes between the calculated wavevectors could be missed, as could a weak one to a uniform strain.", "The Debye temperature is that of a Debye spectrum with the same mean frequency, and can lie far from the usual one, which rests on the sound waves.", "The dispersion's lines are in the reciprocal axes of the conventional cell, and run from Γ up to the wave that doubles the primitive cell. A point with * is interpolated, which is least sure for the lowest branches, and can make a real mode imaginary."], "structure": {"cell": {"a": 2.986, "c": 3.013}, "sites": [["V", "1a", 0, 0, 0], ["B", "2d", "1/3", "2/3", 0.5]], "relaxed_in": "r²SCAN", "starting_structure": "a measured one from the Crystallography Open Database"}, "values": {"has_imaginary_modes": false, "highest_frequency_cm-1": 974, "optical_frequencies_at_gamma_cm-1": [479, 479, 488, 555, 931, 931], "frequencies_at_zone_boundary_cm-1": {"A": [224, 224, 307, 433, 433, 560, 582, 921, 921], "L": [249, 255, 320, 521, 539, 584, 784, 842, 926], "M": [261, 263, 284, 509, 512, 521, 785, 892, 908]}, "dispersion_cm-1": {"(ζ, 0, 0)": {"ζ = 0": [0, 0, 0, 479, 479, 488, 555, 931, 931], "ζ = 1/8*": [106, 119, 181, 482, 487, 515, 547, 927, 931], "ζ = 1/4": [189, 213, 278, 480, 502, 532, 613, 919, 927], "ζ = 3/8*": [241, 268, 280, 494, 516, 520, 726, 911, 911], "ζ = 1/2": [261, 263, 284, 509, 512, 521, 785, 892, 908]}, "(ζ, ζ, 0)": {"ζ = 0": [0, 0, 0, 479, 479, 488, 555, 931, 931], "ζ = 1/6*": [208, 240, 290, 484, 523, 526, 636, 911, 931], "ζ = 1/4": [260, 290, 291, 501, 513, 577, 732, 857, 956], "ζ = 1/3*": [278, 297, 297, 508, 508, 614, 790, 790, 974], "ζ = 1/2": [261, 263, 284, 509, 512, 521, 785, 892, 908]}, "(0, 0, ζ)": {"ζ = 0": [0, 0, 0, 479, 479, 488, 555, 931, 931], "ζ = 1/8*": [92, 92, 137, 473, 473, 508, 550, 928, 928], "ζ = 1/4": [166, 166, 239, 457, 457, 545, 546, 923, 923], "ζ = 3/8*": [210, 210, 293, 441, 441, 553, 574, 921, 921], "ζ = 1/2": [224, 224, 307, 433, 433, 560, 582, 921, 921]}}, "density_of_states": {"bin_width_cm-1": 50, "percent_of_modes": [0, 0, 1, 1, 5, 20, 7, 0, 0, 5, 21, 9, 2, 2, 3, 3, 2, 4, 15, 1]}, "mean_frequency_cm-1": 542, "mean_frequency_by_element_cm-1": {"V": 283, "B": 672}, "debye_temperature_of_the_mean_frequency_K": 1040, "widest_gap_cm-1": 112, "branch_groups": [{"branches": 3, "range_cm-1": [0, 321], "kinetic_energy_percent": {"V": 95}}, {"branches": 6, "range_cm-1": [433, 974], "kinetic_energy_percent": {"B": 97}}], "zero_point_energy_meV_per_atom": 100.8, "vibrational_free_energy_meV_per_atom": {"50 K": 101, "100 K": 101, "200 K": 97, "298 K": 90, "600 K": 36, "1000 K": -85}, "vibrational_entropy_J_per_K_mol_atoms": {"50 K": 0.1, "100 K": 1.0, "200 K": 5.3, "298 K": 10.2, "600 K": 23.1, "1000 K": 34.6}, "isochoric_heat_capacity_J_per_K_mol_atoms": {"50 K": 0.3, "100 K": 3.1, "200 K": 9.8, "298 K": 14.8, "600 K": 21.3, "1000 K": 23.5}, "isochoric_specific_heat_at_298_K_J_per_g_K": 0.612, "mean_on_site_force_constant_N_per_m": {"V": 255, "B": 309}, "rms_displacement_along_one_axis_at_298_K_Å": {"V": 0.048, "B": 0.056}, "rms_displacement_along_one_axis_at_0_K_Å": {"V": 0.035, "B": 0.051}, "rms_displacement_by_axis_at_298_K_Å": {"V": {"c": 0.048, "perpendicular to c": 0.049}, "B": {"c": 0.063, "perpendicular to c": 0.053}}}, "measured": ["Measured: Debye temperature 810 K (calorimetric, low temperature, acoustic modes only convention, low-temperature heat capacity).", "Measured: Debye temperature 880 K.", "Measured: heat capacity 46.98 J/(mol K) (298 K).", "Measured: heat capacity 48.6 J/(mol K), or 16.2 J/(K·mol of atoms) (hexagonal).", "Measured: heat capacity 46.98 J/(mol K), or 15.66 J/(K·mol of atoms) (AlB2 type).", "Measured: standard entropy 30.12 J/(mol K), or 10.04 J/(K·mol of atoms) (298.15 K).", "Measured: standard entropy 7.2 cal/(mol K) (298 K)."], "ground_state": {"method": "r²SCAN", "program": "dft", "energy_above_hull_meV_per_atom": 0, "magnetic_order": "none"}, "notes_on_the_results": {"notes": ["The zone's boundary is listed only where a wave doubles the cell. The softest mode there has 100% of its kinetic energy on V, and moves the atoms mostly perpendicular to c. V moves furthest."]}, "run_times": {"this_property": ["r²SCAN single point (3 atoms, 20×20×20 k-mesh): 10 s on 4 vCPUs (Intel Xeon).", "r²SCAN single point, 26 runs: from 7 s (3 atoms, 20×20×20 k-mesh) to 73 s (12 atoms, 2,000 k-points) on 16 vCPUs, summing to 13 min.", "phonopy, phonon spectrum and thermal properties from given force constants (3 atoms): 2 s on 4 vCPUs (Intel Xeon).", "phonopy, phonon density of states from given force constants (3 atoms): 2 s on 4 vCPUs (Intel Xeon).", "phonopy, phonon dispersion from given force constants (3 atoms): 1 s on 4 vCPUs (Intel Xeon).", "Together these used 3.4 vCPU-hours."]}}